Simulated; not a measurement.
{"material": "amorphous Ti₀.₈Nb₀.₂O₂.₁ on SiGe₃", "family": "amorphous insulators on silicon, germanium and other cubic channels", "design": {"channel": "SiGe3", "host": "Ti", "guest": "Nb", "share": 0.2, "nitrogen": 0}, "what": "one periodic stack of amorphous Ti₀.₈Nb₀.₂O₂.₁ and SiGe₃(001), with two interfaces", "formula": "Nb8Ti32Ge64O100Si24", "method": "A stack is periodic, with two abrupt interfaces on SiGe₃(001), and has no native oxide, interlayer, hydrogen or fixed charge. The insulator has just enough extra anions to take the electrons of the faces' cut bonds. The channel is an unstrained, ordered cell of eight atoms, and not a random alloy. The insulator was melted and quenched between the faces by the learned potential PET-MAD, with every mass set to 25 u, under restraints that keep the channel whole, its back bonds free of anions, the anions apart and the film unpolarised. Then r²SCAN relaxed it for up to about eight steps at one k-point, with the channel's inner planes held, and lined up the two sides by the potentials at their atoms. The insulator's edges are medians over 6 cells of the glass alone, which PET-MAD quenched and r²SCAN relaxed. They are from PBE0 with 1/ε∞ of exact exchange, in one snapshot of PET-MAD's zero-point and 300 K vibrations. The channel's edges are HSE06's at r²SCAN's lattice, with the valence edge raised as spin–orbit coupling raises r²SCAN's. The code is our DFT code, but for the channel's lattice and spin–orbit shift and the glass's ε∞, which are VASP's.", "check_against_measurements": {"summary": "This method failed its check, against internal photoemission from one group on 12 channels and photoemission from seven groups on silicon. Between channels, a change in the insulator's conduction edge over the channel's valence edge was 0.68 eV off (root mean square), where 0.5 was allowed and predicting no change gives 0.70. A change of insulator was 0.69 eV off for electrons, against 0.64, and 0.87 for holes, against 0.92. Without silica, both were about twice as far off as predicting no change. Against internal photoemission, the conduction edges of insulators other than silica lay 0.5 eV too low on silicon, on average, and 0.5 eV too high on germanium. Barriers for holes were 0.7 eV too high on average, and Al₂O₃'s and HfO₂'s on silicon 0.9 to 2.3 eV too high. Nine of the alloy channels weren't compared, SiGe among them. The channel's gap, which the barrier for electrons subtracts, is unchecked, as are the density, the permittivity and the bonds.", "properties": {}}, "caveats": ["The potential feels no long-range field, and it sets where the ions near the interface end up, and so the interface's dipole. Melting eight pairs again in r²SCAN moved their mean barriers by up to 0.7 eV, and the standard errors leave that out.", "A stack has a gap if r²SCAN gives it over 0.3 eV at its one k-point. The others are averaged in, and the mean is unsound if they are the majority.", "By our own rule, a cell is partly crystallised if its cations' strongest Bragg peak is over half a perfect crystal's. Glassy ones have 0.15 to 0.4 of it, and some lie between.", "The hybrid's gaps of these glasses can miss those of real films by about 2 eV either way. Silica's is 9.9 eV against a measured 8.9 (Afanas'ev and Stesmans, 2000)."], "this_stack": {"electron_barrier_ev": 0.57, "hole_barrier_ev": 3.284, "r2scan_gap_at_one_k_point_ev": 0.71}, "mean_of_all_stacks": {"electron_barrier_ev": 0.629, "hole_barrier_ev": 3.224, "percent_with_a_gap": 100.0}, "partly_crystallised": false, "strongest_bragg_peak_of_the_cations": 0.242, "mean_atom_of_the_channel_faces": {"bonds_to_insulator_anions": 2.125, "bonds_to_insulator_cations": 0.0, "bonds_along_the_face": 0.0, "share_with_under_four_bonds": 0.0}, "largest_force_left_ev_angstrom": 0.389, "quench_ps": 13.8, "structure_from_learned_potential": {"lattice_angstrom": [[11.229, 0.0, 0.0], [0.0, 11.229, 0.0], [0.0, 0.0, 31.342]], "sites_fractional": [["Ge", 0.981, 0.9626, 0.4503], ["Ge", 0.2629, 0.2796, 0.4431], ["Ge", 0.0077, 0.523, 0.4466], ["Ge", 0.2271, 0.7395, 0.4436], ["Ge", 0.5285, 0.029, 0.4508], ["Ge", 0.7244, 0.2548, 0.4486], ["Ge", 0.4873, 0.4739, 0.4503], ["Ge", 0.7669, 0.7539, 0.4441], ["Ge", 0.372, 0.1223, 0.4049], ["Ge", 0.3794, 0.6244, 0.4061], ["Ge", 0.8735, 0.1268, 0.4101], ["Ge", 0.8724, 0.6216, 0.3976], ["Si", 0.1219, 0.3851, 0.4011], ["Si", 0.1205, 0.8758, 0.399], ["Si", 0.6175, 0.3757, 0.3989], ["Si", 0.629, 0.881, 0.4052], ["Si", 0.2488, 0.9996, 0.3592], ["Si", 0.2514, 0.5041, 0.3592], ["Si", 0.7524, 0.0026, 0.3611], ["Si", 0.7454, 0.4961, 0.3575], ["Ge", 0.9995, 0.2492, 0.3611], ["Ge", 0.9997, 0.7499, 0.356], ["Ge", 0.4956, 0.2462, 0.3578], ["Ge", 0.5031, 0.754, 0.3611], ["Ge", 0.1264, 0.1236, 0.3135], ["Ge", 0.3736, 0.3764, 0.3135], ["Ge", 0.1264, 0.6236, 0.3135], ["Ge", 0.3736, 0.8764, 0.3135], ["Ge", 0.6264, 0.1236, 0.3135], ["Ge", 0.8736, 0.3764, 0.3135], ["Ge", 0.6264, 0.6236, 0.3135], ["Ge", 0.8736, 0.8764, 0.3135], ["Ge", 0.0014, 0.9986, 0.2677], ["Ge", 0.2486, 0.2514, 0.2677], ["Ge", 0.0014, 0.4986, 0.2677], ["Ge", 0.2486, 0.7514, 0.2677], ["Ge", 0.5014, 0.9986, 0.2677], ["Ge", 0.7486, 0.2514, 0.2677], ["Ge", 0.5014, 0.4986, 0.2677], ["Ge", 0.7486, 0.7514, 0.2677], ["Ge", 0.3736, 0.1236, 0.2229], ["Ge", 0.3736, 0.6236, 0.2229], ["Ge", 0.8736, 0.1236, 0.2229], ["Ge", 0.8736, 0.6236, 0.2229], ["Si", 0.1264, 0.3764, 0.2229], ["Si", 0.1264, 0.8764, 0.2229], ["Si", 0.6264, 0.3764, 0.2229], ["Si", 0.6264, 0.8764, 0.2229], ["Si", 0.2486, 0.9986, 0.1791], ["Si", 0.2486, 0.4986, 0.1791], ["Si", 0.7486, 0.9986, 0.1791], ["Si", 0.7486, 0.4986, 0.1791], ["Ge", 0.0014, 0.2514, 0.1791], ["Ge", 0.0014, 0.7514, 0.1791], ["Ge", 0.5014, 0.2514, 0.1791], ["Ge", 0.5014, 0.7514, 0.1791], ["Ge", 0.1264, 0.1236, 0.1344], ["Ge", 0.3736, 0.3764, 0.1344], ["Ge", 0.1264, 0.6236, 0.1344], ["Ge", 0.3736, 0.8764, 0.1344], ["Ge", 0.6264, 0.1236, 0.1344], ["Ge", 0.8736, 0.3764, 0.1344], ["Ge", 0.6264, 0.6236, 0.1344], ["Ge", 0.8736, 0.8764, 0.1344], ["Ge", 0.0049, 0.9948, 0.0877], ["Ge", 0.2546, 0.2489, 0.0865], ["Ge", 0.0034, 0.4932, 0.0858], ["Ge", 0.2487, 0.75, 0.0885], ["Ge", 0.5048, 0.9943, 0.0881], ["Ge", 0.7553, 0.2491, 0.0868], ["Ge", 0.5071, 0.4904, 0.0885], ["Ge", 0.756, 0.7461, 0.0878], ["Ge", 0.3769, 0.1122, 0.0416], ["Ge", 0.3696, 0.6096, 0.0475], ["Ge", 0.8676, 0.1089, 0.0419], ["Ge", 0.8761, 0.6175, 0.0396], ["Si", 0.1311, 0.3712, 0.0403], ["Si", 0.1482, 0.8904, 0.0435], ["Si", 0.6365, 0.3761, 0.0413], ["Si", 0.6421, 0.8807, 0.0445], ["Si", 0.2406, 0.048, 0.984], ["Si", 0.2518, 0.5019, 0.9966], ["Si", 0.7494, 0.9936, 0.9895], ["Si", 0.7229, 0.5232, 0.9936], ["Ge", 0.0158, 0.2162, 0.0007], ["Ge", 0.0008, 0.7747, 0.0053], ["Ge", 0.5436, 0.2122, 0.0019], ["Ge", 0.5149, 0.7358, 0.0126], ["O", 0.2843, 0.9338, 0.9562], ["O", 0.751, 0.4743, 0.9457], ["O", 0.3575, 0.038, 0.8012], ["O", 0.677, 0.3373, 0.8685], ["O", 0.1824, 0.2399, 0.4884], ["O", 0.8714, 0.8562, 0.4656], ["O", 0.2461, 0.1001, 0.7346], ["Ti", 0.0338, 0.5358, 0.5489], ["O", 0.5717, 0.8623, 0.8931], ["O", 0.7034, 0.8603, 0.8217], ["O", 0.0224, 0.8715, 0.5879], ["O", 0.3375, 0.7607, 0.8875], ["Nb", 0.3995, 0.0167, 0.5518], ["O", 0.8264, 0.2967, 0.7952], ["O", 0.0585, 0.7089, 0.8679], ["O", 0.1038, 0.9106, 0.8244], ["Nb", 0.3177, 0.379, 0.6432], ["O", 0.8913, 0.4657, 0.6682], ["O", 0.7555, 0.9602, 0.9364], ["O", 0.3221, 0.3643, 0.5851], ["O", 0.1394, 0.7786, 0.657], ["Ti", 0.7835, 0.1107, 0.6566], ["Ti", 0.9918, 0.7733, 0.6311], ["Ti", 0.5256, 0.6201, 0.6862], ["O", 0.8765, 0.0641, 0.7045], ["O", 0.3411, 0.1608, 0.5423], ["Ti", 0.0248, 0.2957, 0.8971], ["O", 0.5614, 0.4974, 0.4991], ["Ti", 0.4423, 0.3966, 0.775], ["O", 0.154, 0.4445, 0.5374], ["Nb", 0.2283, 0.7777, 0.7082], ["O", 0.819, 0.5031, 0.7575], ["O", 0.5709, 0.6533, 0.7415], ["O", 0.3752, 0.3715, 0.4665], ["O", 0.6256, 0.1434, 0.4698], ["O", 0.3999, 0.9702, 0.6794], ["O", 0.5793, 0.3836, 0.7371], ["Ti", 0.8796, 0.8362, 0.9271], ["Ti", 0.1879, 0.2377, 0.7575], ["Ti", 0.7673, 0.4485, 0.7074], ["O", 0.9228, 0.0449, 0.7823], ["Nb", 0.1296, 0.8529, 0.5375], ["Ti", 0.0751, 0.3743, 0.6838], ["Ti", 0.4766, 0.0983, 0.654], ["O", 0.2828, 0.1636, 0.9554], ["O", 0.4788, 0.9713, 0.5009], ["O", 0.7431, 0.8285, 0.7309], ["O", 0.8947, 0.907, 0.8744], ["Nb", 0.6172, 0.7961, 0.7725], ["O", 0.1594, 0.4465, 0.6414], ["Ti", 0.2716, 0.38, 0.8467], ["Ti", 0.7051, 0.9554, 0.8675], ["O", 0.1342, 0.6964, 0.7471], ["Ti", 0.1702, 0.5319, 0.767], ["O", 0.7313, 0.6573, 0.4861], ["O", 0.3216, 0.4178, 0.9634], ["O", 0.2549, 0.5338, 0.8793], ["O", 0.6465, 0.1009, 0.9852], ["O", 0.9682, 0.2711, 0.951], ["Ti", 0.8827, 0.182, 0.749], ["Ti", 0.974, 0.0283, 0.8413], ["Nb", 0.377, 0.6475, 0.8433], ["O", 0.0199, 0.5707, 0.8035], ["O", 0.2234, 0.3134, 0.7009], ["O", 0.0876, 0.9267, 0.7353], ["O", 0.83, 0.1655, 0.6052], ["O", 0.1306, 0.1354, 0.8014], ["Ti", 0.6189, 0.2241, 0.7297], ["O", 0.8132, 0.7104, 0.6319], ["Ti", 0.059, 0.7379, 0.8094], ["O", 0.0917, 0.694, 0.5371], ["O", 0.7081, 0.1318, 0.7658], ["O", 0.6255, 0.6343, 0.984], ["Ti", 0.3989, 0.0112, 0.7354], ["O", 0.2473, 0.6669, 0.8096], ["Ti", 0.7002, 0.4856, 0.8893], ["O", 0.0337, 0.4886, 0.9174], ["O", 0.0016, 0.2519, 0.6533], ["Ti", 0.839, 0.5474, 0.6178], ["Ti", 0.3958, 0.8931, 0.915], ["Ti", 0.963, 0.2615, 0.599], ["O", 0.5934, 0.0743, 0.8498], ["O", 0.4821, 0.7889, 0.9594], ["O", 0.4299, 0.4885, 0.6594], ["O", 0.4982, 0.0338, 0.5989], ["O", 0.7419, 0.5296, 0.5696], ["O", 0.0994, 0.0794, 0.9885], ["Ti", 0.8916, 0.469, 0.8109], ["Ti", 0.9292, 0.9108, 0.7368], ["O", 0.0763, 0.4896, 0.7259], ["O", 0.7303, 0.9617, 0.6453], ["O", 0.7803, 0.2771, 0.7077], ["O", 0.5458, 0.2468, 0.8024], ["O", 0.3908, 0.2686, 0.8712], ["O", 0.4994, 0.7248, 0.8161], ["Ti", 0.7207, 0.51, 0.5121], ["O", 0.5867, 0.7521, 0.6628], ["O", 0.1286, 0.6208, 0.4551], ["O", 0.6709, 0.5329, 0.6715], ["O", 0.3343, 0.2784, 0.791], ["O", 0.0238, 0.1336, 0.8782], ["O", 0.9448, 0.3669, 0.8556], ["O", 0.4741, 0.1528, 0.7216], ["O", 0.8799, 0.8788, 0.9881], ["O", 0.9339, 0.798, 0.7829], ["O", 0.3789, 0.2154, 0.6454], ["Ti", 0.2169, 0.289, 0.5437], ["O", 0.5666, 0.5907, 0.8931], ["O", 0.0179, 0.7489, 0.9473], ["O", 0.7887, 0.546, 0.8467], ["O", 0.1885, 0.3158, 0.8919], ["O", 0.1617, 0.3943, 0.8035], ["O", 0.9875, 0.6192, 0.6038], ["O", 0.8036, 0.0942, 0.8512], ["O", 0.2683, 0.92, 0.5662], ["Nb", 0.7017, 0.2154, 0.8261], ["O", 0.2481, 0.8175, 0.4912], ["Ti", 0.3552, 0.284, 0.931], ["O", 0.7683, 0.7221, 0.918], ["Ti", 0.1881, 0.9929, 0.7823], ["Nb", 0.1239, 0.6132, 0.9122], ["O", 0.9425, 0.5182, 0.4991], ["O", 0.7615, 0.3593, 0.4884], ["O", 0.629, 0.1644, 0.6684], ["Ti", 0.4349, 0.1291, 0.8388], ["O", 0.9363, 0.4165, 0.5828], ["O", 0.5048, 0.2655, 0.9502], ["O", 0.2982, 0.879, 0.7515], ["O", 0.5315, 0.9213, 0.7557], ["O", 0.0523, 0.9638, 0.5013], ["O", 0.3306, 0.4881, 0.7506], ["O", 0.9194, 0.84, 0.6817], ["O", 0.3585, 0.692, 0.6946], ["O", 0.098, 0.2153, 0.5705], ["Ti", 0.7387, 0.8162, 0.6694], ["O", 0.1932, 0.6133, 0.9709], ["Ti", 0.6062, 0.7243, 0.9231], ["O", 0.4205, 0.4769, 0.8275], ["O", 0.0236, 0.2602, 0.7391], ["O", 0.3914, 0.0256, 0.8843]]}, "structure_after_r2scan": {"lattice_angstrom": [[11.229, 0.0, 0.0], [0.0, 11.229, 0.0], [0.0, 0.0, 31.342]], "sites_fractional": [["Ge", 0.9786, 0.9651, 0.4474], ["Ge", 0.2654, 0.2795, 0.4431], ["Ge", 0.0131, 0.524, 0.4441], ["Ge", 0.226, 0.7413, 0.4418], ["Ge", 0.5293, 0.0311, 0.4522], ["Ge", 0.7244, 0.2549, 0.4472], ["Ge", 0.4866, 0.4741, 0.4485], ["Ge", 0.7689, 0.7561, 0.4427], ["Ge", 0.3723, 0.1211, 0.4061], ["Ge", 0.3807, 0.6277, 0.4064], ["Ge", 0.8738, 0.1294, 0.4096], ["Ge", 0.8723, 0.6219, 0.3971], ["Si", 0.125, 0.3834, 0.4008], ["Si", 0.1194, 0.8768, 0.3981], ["Si", 0.6178, 0.3753, 0.3984], ["Si", 0.6281, 0.8826, 0.4064], ["Si", 0.2494, 0.0001, 0.3587], ["Si", 0.2528, 0.5054, 0.359], ["Si", 0.7522, 0.003, 0.3611], ["Si", 0.7456, 0.4958, 0.3568], ["Ge", 0.0008, 0.2499, 0.3603], ["Ge", 0.9999, 0.7498, 0.3552], ["Ge", 0.4951, 0.2454, 0.3575], ["Ge", 0.5044, 0.7552, 0.3607], ["Ge", 0.1264, 0.1236, 0.3135], ["Ge", 0.3736, 0.3764, 0.3135], ["Ge", 0.1264, 0.6236, 0.3135], ["Ge", 0.3736, 0.8764, 0.3135], ["Ge", 0.6264, 0.1236, 0.3135], ["Ge", 0.8736, 0.3764, 0.3135], ["Ge", 0.6264, 0.6236, 0.3135], ["Ge", 0.8736, 0.8764, 0.3135], ["Ge", 0.0014, 0.9986, 0.2677], ["Ge", 0.2486, 0.2514, 0.2677], ["Ge", 0.0014, 0.4986, 0.2677], ["Ge", 0.2486, 0.7514, 0.2677], ["Ge", 0.5014, 0.9986, 0.2677], ["Ge", 0.7486, 0.2514, 0.2677], ["Ge", 0.5014, 0.4986, 0.2677], ["Ge", 0.7486, 0.7514, 0.2677], ["Ge", 0.3736, 0.1236, 0.2229], ["Ge", 0.3736, 0.6236, 0.2229], ["Ge", 0.8736, 0.1236, 0.2229], ["Ge", 0.8736, 0.6236, 0.2229], ["Si", 0.1264, 0.3764, 0.2229], ["Si", 0.1264, 0.8764, 0.2229], ["Si", 0.6264, 0.3764, 0.2229], ["Si", 0.6264, 0.8764, 0.2229], ["Si", 0.2486, 0.9986, 0.1791], ["Si", 0.2486, 0.4986, 0.1791], ["Si", 0.7486, 0.9986, 0.1791], ["Si", 0.7486, 0.4986, 0.1791], ["Ge", 0.0014, 0.2514, 0.1791], ["Ge", 0.0014, 0.7514, 0.1791], ["Ge", 0.5014, 0.2514, 0.1791], ["Ge", 0.5014, 0.7514, 0.1791], ["Ge", 0.1264, 0.1236, 0.1344], ["Ge", 0.3736, 0.3764, 0.1344], ["Ge", 0.1264, 0.6236, 0.1344], ["Ge", 0.3736, 0.8764, 0.1344], ["Ge", 0.6264, 0.1236, 0.1344], ["Ge", 0.8736, 0.3764, 0.1344], ["Ge", 0.6264, 0.6236, 0.1344], ["Ge", 0.8736, 0.8764, 0.1344], ["Ge", 0.002, 0.9975, 0.0888], ["Ge", 0.2541, 0.2503, 0.0872], ["Ge", 0.0021, 0.4955, 0.0867], ["Ge", 0.2465, 0.7518, 0.0891], ["Ge", 0.5031, 0.9957, 0.0881], ["Ge", 0.7521, 0.2508, 0.0875], ["Ge", 0.5062, 0.4913, 0.0887], ["Ge", 0.754, 0.7472, 0.0883], ["Ge", 0.377, 0.1171, 0.0419], ["Ge", 0.368, 0.6116, 0.0477], ["Ge", 0.8631, 0.1101, 0.043], ["Ge", 0.8757, 0.6209, 0.04], ["Si", 0.1293, 0.373, 0.0414], ["Si", 0.1467, 0.8956, 0.0445], ["Si", 0.6348, 0.3771, 0.0406], ["Si", 0.6397, 0.881, 0.0441], ["Si", 0.235, 0.0477, 0.9891], ["Si", 0.2482, 0.5037, 0.9983], ["Si", 0.747, 0.9946, 0.9899], ["Si", 0.7258, 0.5252, 0.9952], ["Ge", 0.0124, 0.219, 0.0044], ["Ge", 0.9928, 0.7869, 0.0099], ["Ge", 0.5409, 0.2143, 0.0013], ["Ge", 0.5148, 0.7341, 0.0136], ["O", 0.2864, 0.9373, 0.9596], ["O", 0.7616, 0.4779, 0.948], ["O", 0.3515, 0.0559, 0.8057], ["O", 0.6765, 0.3449, 0.8712], ["O", 0.1869, 0.2414, 0.4896], ["O", 0.8755, 0.8552, 0.4647], ["O", 0.2308, 0.1156, 0.7406], ["Ti", 0.0427, 0.5408, 0.545], ["O", 0.5717, 0.862, 0.8955], ["O", 0.6884, 0.8603, 0.8226], ["O", 0.0131, 0.8764, 0.5854], ["O", 0.3272, 0.7683, 0.8883], ["Nb", 0.3952, 0.0214, 0.5536], ["O", 0.8195, 0.3022, 0.7964], ["O", 0.0099, 0.7256, 0.877], ["O", 0.0815, 0.9266, 0.8263], ["Nb", 0.3083, 0.3845, 0.6476], ["O", 0.893, 0.4731, 0.6639], ["O", 0.7555, 0.9673, 0.9356], ["O", 0.3146, 0.3666, 0.5902], ["O", 0.1429, 0.8021, 0.6523], ["Ti", 0.7607, 0.1044, 0.6525], ["Ti", 0.9926, 0.7827, 0.6293], ["Ti", 0.5207, 0.6228, 0.6886], ["O", 0.8433, 0.0742, 0.7027], ["O", 0.3473, 0.1703, 0.5454], ["Ti", 0.0015, 0.3103, 0.9022], ["O", 0.5618, 0.5015, 0.4974], ["Ti", 0.4135, 0.4181, 0.779], ["O", 0.1672, 0.452, 0.5362], ["Nb", 0.2438, 0.8082, 0.7004], ["O", 0.8089, 0.5093, 0.7578], ["O", 0.5648, 0.6548, 0.744], ["O", 0.3776, 0.3712, 0.4665], ["O", 0.6254, 0.1469, 0.4703], ["O", 0.3568, 0.9665, 0.6873], ["O", 0.5364, 0.3783, 0.7404], ["Ti", 0.8853, 0.844, 0.9257], ["Ti", 0.1635, 0.2506, 0.762], ["Ti", 0.776, 0.4595, 0.7049], ["O", 0.8983, 0.0539, 0.7796], ["Nb", 0.1255, 0.8606, 0.5335], ["Ti", 0.0669, 0.3898, 0.6845], ["Ti", 0.4451, 0.0906, 0.6597], ["O", 0.2701, 0.1678, 0.9591], ["O", 0.4794, 0.9782, 0.5037], ["O", 0.7308, 0.8377, 0.7298], ["O", 0.8799, 0.921, 0.8722], ["Nb", 0.6093, 0.8002, 0.7737], ["O", 0.1584, 0.4676, 0.6458], ["Ti", 0.2392, 0.3963, 0.8492], ["Ti", 0.7003, 0.9603, 0.8703], ["O", 0.1512, 0.7016, 0.7321], ["Ti", 0.1429, 0.565, 0.7645], ["O", 0.739, 0.6564, 0.485], ["O", 0.3196, 0.4242, 0.964], ["O", 0.2151, 0.556, 0.8781], ["O", 0.643, 0.1012, 0.9851], ["O", 0.9538, 0.2744, 0.9556], ["Ti", 0.8615, 0.1934, 0.7484], ["Ti", 0.9587, 0.0538, 0.8404], ["Nb", 0.3404, 0.6683, 0.8402], ["O", 0.0043, 0.5949, 0.8033], ["O", 0.2106, 0.3295, 0.7052], ["O", 0.066, 0.9443, 0.7336], ["O", 0.8283, 0.1759, 0.6069], ["O", 0.0986, 0.1451, 0.8029], ["Ti", 0.6, 0.2367, 0.7244], ["O", 0.8155, 0.7085, 0.6313], ["Ti", 0.0295, 0.7576, 0.821], ["O", 0.0854, 0.7022, 0.533], ["O", 0.6791, 0.157, 0.766], ["O", 0.6274, 0.6348, 0.9848], ["Ti", 0.3838, 0.0186, 0.7473], ["O", 0.1998, 0.7042, 0.8116], ["Ti", 0.726, 0.4874, 0.8896], ["O", 0.01, 0.5014, 0.9267], ["O", 0.0138, 0.2633, 0.6513], ["Ti", 0.8515, 0.5525, 0.612], ["Ti", 0.3956, 0.8917, 0.9194], ["Ti", 0.965, 0.2661, 0.5982], ["O", 0.5888, 0.0812, 0.854], ["O", 0.48, 0.7826, 0.9598], ["O", 0.4237, 0.4898, 0.6637], ["O", 0.4755, 0.0227, 0.6057], ["O", 0.7472, 0.5319, 0.5676], ["O", 0.0921, 0.0826, 0.9908], ["Ti", 0.8828, 0.4782, 0.8103], ["Ti", 0.9041, 0.9155, 0.7373], ["O", 0.0449, 0.4957, 0.7291], ["O", 0.7229, 0.9543, 0.6382], ["O", 0.7596, 0.2934, 0.7069], ["O", 0.5224, 0.2585, 0.8155], ["O", 0.3548, 0.2721, 0.8728], ["O", 0.4677, 0.7353, 0.8133], ["Ti", 0.72, 0.5106, 0.5096], ["O", 0.5893, 0.7482, 0.6629], ["O", 0.1357, 0.6175, 0.4548], ["O", 0.6583, 0.527, 0.6766], ["O", 0.3102, 0.3018, 0.7908], ["O", 0.0039, 0.1539, 0.88], ["O", 0.9123, 0.3917, 0.8637], ["O", 0.4628, 0.144, 0.7225], ["O", 0.875, 0.8879, 0.9873], ["O", 0.9196, 0.8109, 0.7821], ["O", 0.3549, 0.2118, 0.6504], ["Ti", 0.2179, 0.2922, 0.544], ["O", 0.5909, 0.5863, 0.8954], ["O", 0.0197, 0.7639, 0.9524], ["O", 0.7808, 0.5648, 0.8413], ["O", 0.1614, 0.3371, 0.8966], ["O", 0.1315, 0.4072, 0.8066], ["O", 0.9954, 0.6294, 0.6004], ["O", 0.7922, 0.1041, 0.8502], ["O", 0.258, 0.931, 0.5644], ["Nb", 0.6831, 0.2253, 0.8276], ["O", 0.2439, 0.8243, 0.4895], ["Ti", 0.3432, 0.2852, 0.9334], ["O", 0.7751, 0.7296, 0.9212], ["Ti", 0.1541, 0.9982, 0.778], ["Nb", 0.1012, 0.6225, 0.9188], ["O", 0.9512, 0.5136, 0.4971], ["O", 0.7635, 0.3622, 0.4866], ["O", 0.6077, 0.16, 0.666], ["Ti", 0.4265, 0.1355, 0.8473], ["O", 0.9471, 0.4221, 0.581], ["O", 0.4945, 0.2601, 0.949], ["O", 0.2746, 0.8895, 0.7578], ["O", 0.5193, 0.9242, 0.7576], ["O", 0.0483, 0.9739, 0.4991], ["O", 0.3082, 0.5205, 0.7563], ["O", 0.9116, 0.8461, 0.6811], ["O", 0.367, 0.7115, 0.6902], ["O", 0.0975, 0.216, 0.5695], ["Ti", 0.7383, 0.8159, 0.6671], ["O", 0.186, 0.6145, 0.9728], ["Ti", 0.6121, 0.7209, 0.9248], ["O", 0.388, 0.4964, 0.8337], ["O", 0.0028, 0.2666, 0.7376], ["O", 0.3935, 0.0305, 0.8915]]}, "definitions": "The barrier for holes is the channel's valence edge less the insulator's, and that for electrons is the insulator's conduction edge less the channel's. By our own rule, the glass's valence edge passes over one filled level for every 20 anions, which in oxides usually puts it 0.2 to 0.7 eV under the highest, and with nitrogen can put it further. Its conduction edge passes over up to as many empty levels that are spread over fewer than ten atoms.", "run_times": ["r²SCAN and HSE06 on the channel's crystal in our DFT code (8 atoms): 227 s on 16 vCPUs (AMD EPYC).", "melt, quench and vibrations of the glass with PET-MAD, 6 runs (93 atoms): 1,350 to 1,424 s each on 4 vCPUs (AMD EPYC).", "r²SCAN relaxation of the glass in our DFT code, 6 runs (93 atoms): 85 to 488 s each on 16 vCPUs (AMD EPYC, Intel Xeon).", "levels of the glass in our DFT code, once with HSE06 and twice with dielectric-dependent PBE0, 6 runs (93 atoms): 209 to 400 s each on 16 vCPUs (AMD EPYC, Intel Xeon).", "melt and quench of the insulator on the channel with PET-MAD, 10 runs (228 atoms): 442 to 1,619 s each on 16 vCPUs (AMD EPYC, Intel Xeon).", "r²SCAN relaxation of the stack in our DFT code, 10 runs (228 atoms): 303 to 795 s each on 16 vCPUs (Intel Xeon)."]}